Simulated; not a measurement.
{"formula": "SrLaBi2S6", "space_group": "P2_1/c", "property": "Bader charges", "method": {"name": "r²SCAN+rVV10, with Bader's analysis of the density", "program": "our DFT code", "known_error": "In our tests on over 100 crystals, our DFT code's and VASP's mean charges of an element differed by 0.01 e in the median, and by about 0.3 e at most, in perchlorates, where our DFT code's match a calculation with all the electrons."}, "notes": ["Sites are numbered by element in the order of the structure's list, and are given only where an element's atoms differ by 0.05 e or more.", "A Bader charge is not an oxidation state: in a salt it's usually smaller, and in an alloy it also counts how the atoms share the space.", "Our own script averages the atoms' charges, and gives any maximum of the density on a bond between two like atoms of a non-metal or metalloid to those atoms.", "The values leave out spin–orbit coupling.", "The remaining notes are on the crystal's structure and ground state.", "Without spin–orbit coupling, the gap in r²SCAN+rVV10 of a compound of Pb, Bi or Po can be far wider than the real one, as it is in PbTe and Bi₂Te₃.", "With spin–orbit coupling a gap in r²SCAN+rVV10 is usually too narrow, so it needn't be nearer the real one than the gap without."], "caution": "The crystal's structure or ground state is in some doubt; see the notes after the results.", "values": {"mean_charges_e": {"Sr": 1.57, "La": 1.92, "Bi": 1.31, "S": -1.02}, "charges_of_unlike_sites_e": {"S1": -1.03, "S2": -1.08, "S3": -1.03, "S4": -1.15, "S5": -1.18, "S6": -0.65}, "mean_basin_volumes_Å3": {"Sr": 19.4, "La": 20.2, "Bi": 22.4, "S": 27.3}}, "structure": {"cell": {"a": 4.177, "b": 14.772, "c": 16.105, "beta": 92.93}, "sites": [["Sr", "4e", 0.2079, 0.2216, 0.328], ["La", "4e", 0.1857, 0.1254, 0.5914], ["Bi", "4e", 0.2531, 0.6284, 0.4704], ["Bi", "4e", 0.2805, 0.5158, 0.7009], ["S", "4e", 0.1561, 0.5428, 0.2008], ["S", "4e", 0.1864, 0.085, 0.9102], ["S", "4e", 0.2342, 0.1749, 0.1331], ["S", "4e", 0.2866, 0.7093, 0.0288], ["S", "4e", 0.2997, 0.6717, 0.7779], ["S", "4e", 0.3431, 0.0118, 0.4473]], "relaxed_in": "r²SCAN+rVV10", "starting_structure": "a guess, made by putting other elements into another crystal's structure, and relaxing or resizing it with learned potentials"}, "ground_state": {"method": "r²SCAN+rVV10", "program": "our DFT code", "energy_above_hull_meV_per_atom": 0, "magnetic_order": "none"}, "notes_on_the_results": {"notes": ["The remaining notes are on the crystal's structure and ground state.", "The ground state's band edges weren't searched for again with spin–orbit coupling, so its gap with that may be too wide."]}, "run_times": {"this_property": ["Our DFT code, r²SCAN+rVV10 single point with Bader charges (40 atoms, 40 k-points): 75 s on 16 vCPUs (Intel Xeon)."]}}